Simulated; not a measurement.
{"formula": "La2Ru2Ga2C", "space_group": "C2/m", "property": "optical response and colour of a metal", "method": {"name": "r²SCAN", "program": "dft", "known_error": "In our tests on 21 metals, its reflectance near 633 nm missed the measured one by 4 percentage points in the median, but by 19 to 28 in copper, TiN and AuAl₂, and in an earlier test by 38 in VN."}, "notes": ["The spectrum is that of independent particles, without local fields or spin–orbit coupling. The free electrons' damping isn't calculated, but taken as 0.1 eV. The transitions between bands are smeared by 0.1 eV, and their lifetimes, which would smooth peaks and dips, are left out.", "A reflectance is a flat surface's at normal incidence, and the colour is that of its mirror reflection in daylight. They and ε are means over polarisations. The film is free-standing and has that mean ε, and the sunlight is AM1.5G. The sphere is far smaller than the wavelength, and a value for a range is a mean over photon energy.", "r²SCAN misplaces the f levels of La, so the transitions from or to them are unreliable.", "The lowest plasmon is taken as the first energy at which ε₁ rises through zero with an ε₂ under 2, or under 5 if that zero is sharp. The strongest peak of energy loss can lie far higher. Over 8 eV ε₁ often grazes zero, so the plasmon can be many eV wide, and another zero could have counted. Its energy hasn't been tested against measurement."], "structure": {"cell": {"a": 11.55, "b": 4.274, "c": 7.438, "beta": 130.33}, "sites": [["La", "4i", 0.4423, 0, 0.1764], ["Ru", "4i", 0.1929, 0, 0.2978], ["Ga", "4i", 0.1684, 0, 0.6108], ["C", "2a", 0, 0, 0]], "relaxed_in": "r²SCAN", "starting_structure": "a calculated one from the Alexandria database"}, "values": {"unscreened_plasma_energy_of_free_electrons_eV": 2.94, "least_unscreened_plasma_energy_over_polarisations_eV": 2.2, "polarisation_of_plasmon_and_onset": "in the direction in which the crystal conducts best", "lowest_plasmon_eV": 13.74, "interband_onset_eV": null, "reflectance_percent": {"450 nm": 48, "550 nm": 47, "633 nm": 47, "650 nm": 47}, "permittivity_at_633_nm": {"ε1": 6.0, "ε2": 18}, "interband_ε2": {"0.5 eV": 39, "0.75 eV": 24, "1 eV": 21, "1.25 eV": 18, "1.5 eV": 18, "2 eV": 18, "3 eV": 15, "5 eV": 8.7}, "colour_CIELAB": {"L*": 74, "a*": 0, "b*": -1, "C*": 1}, "sunlight_absorbed_by_an_opaque_piece_percent": 51, "daylight_through_a_10_nm_film_percent": 26, "width_of_hyperbolic_range_eV": 0.0, "absorption_of_a_small_sphere_in_water_um2_per_um3": {"400 to 700 nm": 13, "700 to 1350 nm": 5.6}, "mean_interband_ε2_from_800_to_2500_nm": 23}, "ground_state": {"method": "r²SCAN", "program": "dft", "energy_above_hull_meV_per_atom": 0, "magnetic_order": "none"}, "notes_on_the_results": {"notes": ["The free electrons' plasma energy is 2.94 eV (3.3 along b, 3.2 at 52° from a and 2.2 at 11° from c). The plasmon is given for light polarised in the direction in which the crystal conducts best. That polarisation's ε₁ first rises through zero at 0.86 eV, but with an ε₂ of 20 that is too damped to count as a plasmon. The lowest zero that is sharp, or has little loss, is the plasmon at 13.74 eV.", "Up to 8 eV, the mean ε₂ of the transitions between bands has local peaks of 40 at 0.5 eV and 8.7 at 5.0 eV. For light polarised in the direction in which the crystal conducts best, the ε₂ of the transitions between bands is already over 1 at 0.3 eV, the lowest energy that is looked at, so no onset is given. A clear window, in which it stays under 1 just above the plasmon, is looked for only where the plasmon lies under 5 eV.", "At 633 nm, by axis, ε is 2.6 + 21i along b, 7.1 + 12i at 9° from a and 8.3 + 22i nearly perpendicular to the ab plane. Depending on the polarisation, the reflectance runs from 38 to 53%, a contrast of 15 points.", "The absorption of a small sphere of it in water has no strong, clear peak between 0.5 and 5 eV, but rises to 47 μm² per μm³ by 5 eV. The sphere's plasmon needs ε₁ near −3.5 and a small ε₂.", "From 4.96 eV to 6.53 eV, ε₁ is negative for one polarisation and positive for another, and that is the widest of several such stretches. But to count as hyperbolic it has to be larger in size than ε₂ in both, and no such range is 0.05 eV wide. Within that stretch it comes nearest at 5.36 eV, where ε is −1.5 + 8.1i perpendicular to the bc plane and 1.5 + 7.9i along c."]}, "run_times": {"this_property": ["r²SCAN single point with independent-particle optics (7 atoms, 450 k-points, 118 bands, k·p interpolation between the k-points): 2.2 min on 4 vCPUs (AMD EPYC)."]}}